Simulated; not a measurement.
{"formula": "Sm3TaO7", "space_group": "C222_1", "property": "dielectric response", "method": {"name": "r²SCAN perturbation theory, at 0 K", "program": "our DFT code", "known_error": "In our tests against measurements, in r²SCAN, electronic permittivities under 5, in transition metals' compounds, were typically 10% off (4 crystals), and static ones from 20 to 40 were 16% off (20, mostly measured at room temperature); in oxides with 4f in the core, three electronic ones were within 7% and four static ones under 30 were 1 to 22% off."}, "notes": ["The indices and the reflectance, at normal incidence, hold well below the gap and above the vibrations, and the polarisability is by Clausius and Mossotti's relation. A single permittivity is a mean over directions, and the single index and the reflectance follow from the mean electronic permittivity. The principal indices are listed lowest first, and the birefringence is their spread.", "Tensors have x along a and y in the plane of a and b, and a Born tensor is that of the atom at its site's listed position, with a row for each direction of the field. An element's sites are numbered in the structure's order.", "The listed frequencies are harmonic, at Γ and transverse, with each degenerate set given once. Stability away from Γ wasn't calculated.", "The static permittivity is for a cell that keeps its shape, so it leaves out any part from a piezoelectric strain.", "The values leave out spin–orbit coupling.", "The remaining notes are on the crystal's structure and ground state.", "Sm is calculated as trivalent, with its 4f electrons held in the core, so their moment and levels are left out. Its PAW file is pslibrary's, regenerated with an added f projector that was set by agreement with VASP.", "Sm's empty 4f level may really lie below the conduction band, and narrow the gap.", "The gap in r²SCAN is usually too narrow, unless a real 4f level lies inside it.", "With spin–orbit coupling a gap in r²SCAN is usually too narrow, so it needn't be nearer the real one than the gap without.", "The ground state's values with spin–orbit coupling are our DFT code's without it, plus the changes that VASP finds in r²SCAN, since our DFT code can't add it with our PAW files that hold 4f electrons in the core."], "caution": "The crystal's structure or ground state is in some doubt; see the notes after the results.", "values": {"static_permittivity": 23.2, "electronic_permittivity": 4.31, "ionic_permittivity": 18.8, "refractive_index": 2.08, "principal_refractive_indices": [2.052, 2.084, 2.091], "birefringence": 0.039, "reflectance_below_the_gap": 0.122, "electronic_polarisability_Å3_per_formula_unit": 19.5, "static_permittivity_tensor": [[23.2, 0, 0], [0, 22.7, 0], [0, 0, 23.6]], "electronic_permittivity_tensor": [[4.34, 0, 0], [0, 4.37, 0], [0, 0, 4.21]], "born_charges_e": [{"site": "Sm1", "mean": 3.91, "tensor": [[3.75, 0, 0], [0, 3.67, -0.05], [0, 0, 4.31]]}, {"site": "Sm2", "mean": 4.1, "tensor": [[4.02, 0.02, -0.24], [0.2, 4.42, -0.01], [-0.09, -0.08, 3.87]]}, {"site": "Ta", "mean": 6.76, "tensor": [[7.02, 0, 0], [0, 6.67, 0.44], [0, 1.11, 6.57]]}, {"site": "O1", "mean": -2.69, "tensor": [[-2.96, 0, 0.15], [0, -2.53, 0], [0.19, 0, -2.57]]}, {"site": "O2", "mean": -2.79, "tensor": [[-1.62, 0, 0.02], [0, -2.04, 0], [0.03, 0, -4.71]]}, {"site": "O3", "mean": -2.72, "tensor": [[-2.9, 0, 0.23], [0, -2.87, 0], [0.18, 0, -2.38]]}, {"site": "O4", "mean": -2.65, "tensor": [[-2.67, 1.39, -0.27], [1.33, -3.02, 0.27], [-0.31, 0.33, -2.25]]}, {"site": "O5", "mean": -2.69, "tensor": [[-3.0, 0.85, 0.11], [0.84, -2.85, -0.14], [0.26, -0.3, -2.23]]}], "infrared_active_frequencies_cm-1": [75, 81, 83, 89, 98, 124, 124, 126, 132, 141, 159, 161, 169, 182, 182, 193, 203, 233, 236, 247, 258, 279, 283, 289, 294, 312, 319, 339, 346, 358, 368, 377, 388, 394, 399, 419, 448, 461, 472, 484, 498, 501, 555, 587, 630, 633, 650, 687, 861], "permittivity_that_each_adds": [0.01, 0.0, 0.0, 0.75, 0.11, 1.18, 1.17, 0.0, 0.06, 0.01, 1.97, 0.27, 0.67, 0.03, 0.02, 0.48, 0.27, 0.02, 1.49, 2.33, 0.26, 0.5, 0.92, 1.98, 0.07, 0.34, 1.34, 0.8, 0.1, 0.61, 0.03, 0.02, 0.01, 0.0, 0.13, 0.13, 0.09, 0.03, 0.06, 0.07, 0.03, 0.07, 0.07, 0.07, 0.11, 0.11, 0.03, 0.0, 0.0], "other_optical_frequencies_cm-1": [79, 93, 132, 149, 183, 274, 294, 309, 330, 413, 436, 528, 540, 771], "highest_polar_longitudinal_frequency_cm-1": 862}, "structure": {"cell": {"a": 7.666, "b": 10.71, "c": 7.57}, "sites": [["Sm", "4a", 0.0338, 0, 0], ["Sm", "8c", 0.2325, 0.2687, 0.7588], ["Ta", "4a", 0.5016, 0, 0], ["O", "4b", 0, 0.1294, 0.25], ["O", "4b", 0, 0.5619, 0.25], ["O", "4b", 0, 0.8624, 0.25], ["O", "8c", 0.1758, 0.3733, 0.0412], ["O", "8c", 0.2013, 0.3787, 0.477]], "relaxed_in": "r²SCAN", "starting_structure": "a measured one from the Crystallography Open Database"}, "ground_state": {"method": "r²SCAN", "program": "our DFT code", "energy_above_hull_meV_per_atom": 0, "magnetic_order_without_4f_moments": "none"}, "notes_on_the_results": {"notes": ["Of the 18.8 that the ions add to the mean permittivity, 2.33 comes from the vibration at 247 cm⁻¹ (kinetic energy 91% O), 1.98 from that at 289 cm⁻¹ (87% O and 11% Sm) and 1.97 from that at 159 cm⁻¹ (45% Sm, 28% Ta and 27% O). The lowest vibration that adds 0.1 or more is at 89 cm⁻¹ (50% Ta, 37% Sm and 14% O), and adds 0.75. The polar vibrations' mean frequency, weighted by what each adds and taken over inverse squares, is 187 cm⁻¹.", "The lowest optical vibration's kinetic energy is 68% Sm, 19% O and 14% Ta, and the highest one's 100% O.", "The remaining notes are on the crystal's structure and ground state.", "The ground state's band edges weren't searched for again with spin–orbit coupling, so its gap with that may be too wide."]}, "run_times": {"this_property": ["Our DFT code, r²SCAN DFPT Γ-point phonons, permittivity and Born charges with their ground state (22 atoms, 36 k-points, 144-point k-mesh for the field's response in a reduced basis): 12 min on 16 vCPUs (AMD EPYC)."]}}